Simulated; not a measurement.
{"formula": "BaCuScS3", "space_group": "Cmcm", "property": "infrared spectrum", "method": {"name": "r²SCAN, from the harmonic vibrations at Γ and the Born charges", "program": "dft", "known_error": "In our tests of r²SCAN on 200 measured infrared and Raman lines of 41 crystals, half of the frequencies were within 1.6% and nine in ten within 7%, soft ones worst, but no intensity was compared with a measurement."}, "notes": ["By symmetry, the optical modes are 5Ag + 4B1g + B2g + 5B3g, seen in Raman spectra alone; 6B1u + 6B2u + 4B3u, seen in infrared spectra alone; and 2Au, seen in neither.", "The lines are at their harmonic, transverse frequencies. Stability away from Γ wasn't calculated. Only some are described one by one, mostly the strongest. Intensities are areas, averaged over directions and for a mole of the formula as it's written. A relative one has the largest as 100, and is null where symmetry forbids the line. Brackets give the direction of the field that is absorbed. Only the main shares of the kinetic energy are given. A line with no motion named may still stretch bonds.", "The remaining notes are on the crystal's structure and ground state.", "r²SCAN puts Cu's and Ag's filled d levels too high, so such a compound's gap is typically 0.6 to 1.1 eV too narrow, and can close."], "caution": "Some of these results are doubtful; see the notes after them.", "structure": {"cell": {"a": 3.894, "b": 13.443, "c": 9.805}, "sites": [["Ba", "4c", 0, 0.256, 0.25], ["Cu", "4c", 0, 0.5329, 0.25], ["Sc", "4a", 0, 0, 0], ["S", "4c", 0, 0.9375, 0.25], ["S", "8f", 0, 0.3732, 0.5544]], "relaxed_in": "r²SCAN", "starting_structure": "a calculated one from the Materials Project"}, "values": {"infrared_active_lines": 16, "strongest_line_cm-1": 188, "its_intensity_km_per_mol": 1044, "total_intensity_km_per_mol": 2947, "highest_polar_longitudinal_frequency_cm-1": 348, "lines": [{"frequency_cm-1": 65, "symmetry": "B1g", "relative_intensity": null, "raman_active": true, "kinetic_energy": "Ba 68%, Cu 24%"}, {"frequency_cm-1": 118, "symmetry": "B2u (∥ b)", "relative_intensity": 12, "raman_active": false, "kinetic_energy": "Cu 49%, Ba 42%"}, {"frequency_cm-1": 139, "symmetry": "B1u (∥ c)", "relative_intensity": 6, "raman_active": false, "kinetic_energy": "Cu 43%, Sc 42%, S 15%"}, {"frequency_cm-1": 144, "symmetry": "B2u (∥ b)", "relative_intensity": 10, "raman_active": false, "kinetic_energy": "S 38%, Sc 26%, Cu 20%"}, {"frequency_cm-1": 188, "symmetry": "B3u (∥ a)", "relative_intensity": 100, "raman_active": false, "kinetic_energy": "S 58%, Sc 40%"}, {"frequency_cm-1": 236, "symmetry": "B1u (∥ c)", "relative_intensity": 91, "raman_active": false, "kinetic_energy": "S 47%, Sc 45%"}, {"frequency_cm-1": 259, "symmetry": "B1u (∥ c)", "relative_intensity": 9, "raman_active": false, "kinetic_energy": "Sc 51%, S 47%"}, {"frequency_cm-1": 273, "symmetry": "B3u (∥ a)", "relative_intensity": 5, "raman_active": false, "kinetic_energy": "S 88%", "motion": "stretches Cu–S"}, {"frequency_cm-1": 279, "symmetry": "B2u (∥ b)", "relative_intensity": 36, "raman_active": false, "kinetic_energy": "Sc 59%, S 37%"}, {"frequency_cm-1": 316, "symmetry": "B2u (∥ b)", "relative_intensity": 0, "raman_active": false, "kinetic_energy": "S 59%, Sc 37%"}], "all_absorbing_lines_cm-1": [74, 91, 103, 118, 135, 139, 144, 188, 215, 236, 259, 273, 279, 281, 296, 316], "their_relative_intensities": [2, 1, 0, 12, 4, 6, 10, 100, 0, 91, 9, 5, 36, 0, 4, 0]}, "ground_state": {"method": "r²SCAN", "program": "dft", "energy_above_hull_meV_per_atom": 0, "magnetic_order": "none"}, "notes_on_the_results": {"notes": ["The second strongest line, at 236 cm⁻¹, is 91% as strong as the strongest, so a small error could make them change places.", "The Born charges, as means over directions and each element's atoms, are 2.98 for Ba, 0.18 for Cu, 3.96 for Sc and −2.37 for S."]}, "run_times": {"this_property": ["r²SCAN DFPT Γ-point phonons, permittivity and Born charges with their ground state (12 atoms, 96 k-points, 96-point k-mesh for the field's response in a reduced basis): 13 min on 16 vCPUs (AMD EPYC)."]}}